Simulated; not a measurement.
{"pair": "N–Ca", "atomic_numbers": [7, 20], "series": ["Short-range repulsion between N and another atom", "Short-range repulsion between Ca and another atom"], "about": "The energy of two neutral atoms as they're pushed together, over that of the separate atoms in the same method. It sets how an ion scatters and slows in plasma etching, sputtering and implantation. Each value is that of the lowest electronic state found with the nuclei at rest. A real collision can be too fast to stay in that state, and can eject electrons, and in a solid the neighbours change the last few eV.", "method": "All-electron calculations in PySCF, spin-unrestricted, with scalar relativity (spin-free X2C), Gaussian nuclei, density fitting and no spin–orbit coupling. The basis is Dyall's uncontracted all-electron triple-zeta one, to which we added even-tempered diffuse functions, and d and f functions in its gaps. It has no counterpoise correction. Of the functionals, r²SCAN is the main one, and only ωB97M-V has a term for dispersion.", "search": "At each distance r²SCAN searched the spins and the numbers of filled σ, π, δ and φ orbitals, in the like double-zeta basis, with real orbitals and the symmetry C2v. It moved one electron at a time, tried the neighbouring distances' configurations and orbitals, and tried opposite spins on the two atoms. The other methods ranked up to twelve of its configurations within 2 eV of its lowest, in that basis. Its own lowest few and each of theirs were then run in the triple-zeta basis, where each method gives its lowest. They all start from r²SCAN's orbitals, so they can miss a state that it puts higher or lacks, as where Hartree–Fock would part the two spins further, or slide into another of the same symmetry. No solution's stability was tested, so one may be a saddle point, and too high. For each free atom, up to eight within 2 eV were run in every method. A d-block atom was also run from every high-spin filling of its s and d orbitals, and of their hybrids. Under about 100 eV, Hartree–Fock then made a like search of its own for the pair, and gives the lower of its two results. MP2 and CCSD(T) weren't run on that search's states.", "correlated_methods": "CCSD(T) is unrestricted MP2 in the triple-zeta basis, plus the difference between CCSD(T) and MP2 in the double-zeta one, without its highest empty orbitals. For the pair it's the lowest over the configurations that are lowest in r²SCAN, ωB97M-V or MP2. A run with an amplitude over 0.6 has broken down, and isn't counted, for the pair or for an atom. CCSD(T) also needs the same Hartree–Fock determinant in both bases. So under 100 eV it isn't given where a jump in the difference between their MP2 correlation energies suggests otherwise, as at about 0.2% of points. MP2 and CCSD(T) correlate all 27 electrons.", "formulas": "ZBL, Kr–C and Molière aren't calculations of this pair. They're the general screened Coulomb formulas that simulators of sputtering and implantation use, with the last two on Firsov's screening length, as in SDTrimSP's manual (Mutzke et al., report IPP 2019-02).", "numerical_checks": "A sample of 89 pairs was searched again, about twice as widely. Atoms with open d shells are the hardest to search, and there is one such atom in 39 of those pairs, and two in 14. Of the sample's 1845 distances, the second search was over 0.05 eV lower at 5 (at worst by 0.08 eV, for Mg–La at 2.2 Å, or 4% of its energy of 2.11 eV), and the first at 4 (at worst by 0.12 eV, for Br–Zr at 2 Å, or 7.1% of its energy of -1.67 eV). At 24 test geometries of 12 pairs, a much finer grid, exact integrals on the same density, and dropping fewer nearly dependent functions each moved r²SCAN's repulsion by at most 0.004 eV, and at most 0.7%.", "lab_check": "This sort of pair hasn't been checked against measurements, which we have only for pairs of noble gases. Pairs of noble gases missed our check against 26 curves of 14 pairs, which were fitted to the scattering of fast beams between 1954 and 1974, and mostly come from one review (Leonas, Sov. Phys. Usp. 15, 266 (1973)). At the middles of those curves, from 0.4 to 78 eV, r²SCAN's closest approach is off by a mean 5.4% (the mark was 5%, the signed mean is +3.7% and the worst 13%), CCSD(T)'s by 5.4% and the ZBL formula's by 9.7%. In its changes between pairs, of a mean 0.61 Å, r²SCAN is off by 21% (the mark was a third), with the right sign in 219 of the 222 over 0.1 Å.", "doubts": ["Some of these results are doubtful; see the notes after them."], "free_atoms_in_r²SCAN": {"N": {"spin": 3, "highest_filled_level_eV": -8.89}, "Ca": {"spin": 0, "highest_filled_level_eV": -3.83}}, "energies_eV": [{"distance_Å": 0.1, "r²SCAN": 10340.1, "LDA": 10330.6, "PBE0": 10339.8, "ωB97M-V": 10342.9, "Hartree–Fock": 10352.2, "MP2": 10341.8, "CCSD(T)": 10343.9, "ZBL": 9997.7, "Kr–C": 10352.7, "Molière": 9882.6}, {"distance_Å": 0.125, "r²SCAN": 7264.0, "LDA": 7253.9, "PBE0": 7263.6, "ωB97M-V": 7266.6, "Hartree–Fock": 7276.0, "MP2": 7266.1, "CCSD(T)": 7268.1, "ZBL": 6962.5, "Kr–C": 7229.5, "Molière": 6914.8}, {"distance_Å": 0.15, "r²SCAN": 5363.1, "LDA": 5352.9, "PBE0": 5362.8, "ωB97M-V": 5365.7, "Hartree–Fock": 5374.7, "MP2": 5366.1, "CCSD(T)": 5367.6, "ZBL": 5088.9, "Kr–C": 5305.4, "Molière": 5081.7}, {"distance_Å": 0.2, "r²SCAN": 3174.4, "LDA": 3165.5, "PBE0": 3174.2, "ωB97M-V": 3176.5, "Hartree–Fock": 3184.3, "MP2": 3177.4, "CCSD(T)": 3178.2, "ZBL": 2984.7, "Kr–C": 3150.7, "Molière": 3029.4}, {"distance_Å": 0.25, "r²SCAN": 2000.4, "LDA": 1993.0, "PBE0": 2000.4, "ωB97M-V": 2002.1, "Hartree–Fock": 2008.3, "MP2": 2002.5, "CCSD(T)": 2003.2, "ZBL": 1898.0, "Kr–C": 2037.3, "Molière": 1975.7}, {"distance_Å": 0.3, "r²SCAN": 1325.6, "LDA": 1319.1, "PBE0": 1325.5, "ωB97M-V": 1327.0, "Hartree–Fock": 1332.4, "MP2": 1327.2, "CCSD(T)": 1327.7, "ZBL": 1273.5, "Kr–C": 1392.2, "Molière": 1370.6}, {"distance_Å": 0.35, "r²SCAN": 920.9, "LDA": 914.9, "PBE0": 920.9, "ωB97M-V": 922.3, "Hartree–Fock": 927.6, "MP2": 922.4, "CCSD(T)": 923.0, "ZBL": 888.8, "Kr–C": 989.0, "Molière": 994.5}, {"distance_Å": 0.4, "r²SCAN": 667.7, "LDA": 662.3, "PBE0": 667.9, "ωB97M-V": 669.1, "Hartree–Fock": 674.5, "MP2": 669.3, "CCSD(T)": 670.0, "ZBL": 639.6, "Kr–C": 723.2, "Molière": 746.3}, {"distance_Å": 0.45, "r²SCAN": 500.8, "LDA": 496.0, "PBE0": 501.0, "ωB97M-V": 502.2, "Hartree–Fock": 507.5, "MP2": 502.4, "CCSD(T)": 503.1, "ZBL": 471.8, "Kr–C": 540.9, "Molière": 574.5}, {"distance_Å": 0.5, "r²SCAN": 382.4, "LDA": 378.2, "PBE0": 382.7, "ωB97M-V": 383.7, "Hartree–Fock": 388.0, "MP2": 384.0, "CCSD(T)": 384.5, "ZBL": 355.2, "Kr–C": 412.0, "Molière": 451.0}, {"distance_Å": 0.6, "r²SCAN": 219.6, "LDA": 216.3, "PBE0": 219.6, "ωB97M-V": 220.4, "Hartree–Fock": 224.1, "MP2": 220.8, "CCSD(T)": 221.2, "ZBL": 211.5, "Kr–C": 249.8, "Molière": 290.0}, {"distance_Å": 0.7, "r²SCAN": 122.9, "LDA": 120.3, "PBE0": 122.9, "ωB97M-V": 123.6, "Hartree–Fock": 126.9, "MP2": 124.1, "CCSD(T)": 124.5, "ZBL": 132.5, "Kr–C": 158.6, "Molière": 194.0}, {"distance_Å": 0.8, "r²SCAN": 68.89, "LDA": 66.59, "PBE0": 68.97, "ωB97M-V": 69.58, "Hartree–Fock": 72.83, "MP2": 70.24, "CCSD(T)": 70.58, "ZBL": 86.21, "Kr–C": 104.4, "Molière": 133.2}, {"distance_Å": 0.9, "r²SCAN": 39.01, "LDA": 36.91, "PBE0": 39.15, "ωB97M-V": 39.73, "Hartree–Fock": 43.31, "MP2": 40.69, "CCSD(T)": 41.0, "ZBL": 57.77, "Kr–C": 70.77, "Molière": 93.18}, {"distance_Å": 1.0, "r²SCAN": 22.29, "LDA": 20.41, "PBE0": 22.44, "ωB97M-V": 22.97, "Hartree–Fock": 27.13, "MP2": 23.53, "CCSD(T)": 24.07, "ZBL": 39.63, "Kr–C": 49.09, "Molière": 66.08}, {"distance_Å": 1.1, "r²SCAN": 12.8, "LDA": 11.14, "PBE0": 13.02, "ωB97M-V": 13.5, "Hartree–Fock": 17.66, "MP2": 14.04, "CCSD(T)": 14.58, "ZBL": 27.71, "Kr–C": 34.71, "Molière": 47.37}, {"distance_Å": 1.2, "r²SCAN": 7.286, "LDA": 5.784, "PBE0": 7.559, "ωB97M-V": 8.014, "Hartree–Fock": 12.18, "MP2": 8.502, "CCSD(T)": 9.032, "ZBL": 19.7, "Kr–C": 24.92, "Molière": 34.25}, {"distance_Å": 1.3, "r²SCAN": 3.864, "LDA": 2.502, "PBE0": 4.196, "ωB97M-V": 4.625, "Hartree–Fock": 8.762, "MP2": 5.069, "CCSD(T)": 5.571, "ZBL": 14.2, "Kr–C": 18.12, "Molière": 24.94}, {"distance_Å": 1.4, "r²SCAN": 1.577, "LDA": 0.342, "PBE0": 1.956, "ωB97M-V": 2.365, "Hartree–Fock": 6.39, "MP2": 2.772, "CCSD(T)": 3.226, "ZBL": 10.37, "Kr–C": 13.31, "Molière": 18.27}, {"distance_Å": 1.5, "r²SCAN": 0.008, "LDA": -1.109, "PBE0": 0.417, "ωB97M-V": 0.806, "Hartree–Fock": 4.642, "MP2": 1.18, "CCSD(T)": 1.579, "ZBL": 7.661, "Kr–C": 9.866, "Molière": 13.46}, {"distance_Å": 1.6, "r²SCAN": -1.01, "LDA": -2.023, "PBE0": -0.583, "ωB97M-V": -0.224, "Hartree–Fock": 3.4, "MP2": 0.134, "CCSD(T)": 0.473, "ZBL": 5.721, "Kr–C": 7.363, "Molière": 9.954}, {"distance_Å": 1.8, "r²SCAN": -1.808, "LDA": -2.67, "PBE0": -1.354, "ωB97M-V": -1.063, "Hartree–Fock": 1.062, "MP2": -0.673, "CCSD(T)": -0.489, "ZBL": 3.285, "Kr–C": 4.172, "Molière": 5.508}], "closest_approach": {"about": "The turning point of a head-on collision with that energy in the centre-of-mass frame, by interpolating each method's energies.", "values": [{"energy_eV": 1, "distance_Å": {"r²SCAN": 1.432, "LDA": 1.365, "PBE0": 1.457, "ωB97M-V": 1.485, "MP2": 1.514, "CCSD(T)": 1.546, "ZBL": 2.277, "Kr–C": 2.328, "Molière": 2.399}, "formulas'_errors_in_%_of_r²SCAN's_distance": {"ZBL": 59.0, "Kr–C": 62.5, "Molière": 67.5}, "of_the_methods_but_Hartree–Fock": {"spread_in_%_of_r²SCAN's_distance": 12.6, "against_ZBL": "all stop the atoms closer together"}}, {"energy_eV": 3, "distance_Å": {"r²SCAN": 1.333, "LDA": 1.282, "PBE0": 1.349, "ωB97M-V": 1.368, "Hartree–Fock": 1.63, "MP2": 1.388, "CCSD(T)": 1.412, "ZBL": 1.834, "Kr–C": 1.919, "Molière": 2.01}, "formulas'_errors_in_%_of_r²SCAN's_distance": {"ZBL": 37.6, "Kr–C": 43.9, "Molière": 50.7}, "of_the_methods_but_Hartree–Fock": {"spread_in_%_of_r²SCAN's_distance": 9.8, "against_ZBL": "all stop the atoms closer together"}}, {"energy_eV": 10, "distance_Å": {"r²SCAN": 1.145, "LDA": 1.117, "PBE0": 1.149, "ωB97M-V": 1.158, "Hartree–Fock": 1.259, "MP2": 1.168, "CCSD(T)": 1.179, "ZBL": 1.412, "Kr–C": 1.495, "Molière": 1.598}, "formulas'_errors_in_%_of_r²SCAN's_distance": {"ZBL": 23.4, "Kr–C": 30.7, "Molière": 39.7}, "of_the_methods_but_Hartree–Fock": {"spread_in_%_of_r²SCAN's_distance": 5.4, "against_ZBL": "all stop the atoms closer together"}}, {"energy_eV": 30, "distance_Å": {"r²SCAN": 0.947, "LDA": 0.935, "PBE0": 0.948, "ωB97M-V": 0.951, "Hartree–Fock": 0.978, "MP2": 0.955, "CCSD(T)": 0.958, "ZBL": 1.077, "Kr–C": 1.143, "Molière": 1.242}, "formulas'_errors_in_%_of_r²SCAN's_distance": {"ZBL": 13.8, "Kr–C": 20.8, "Molière": 31.1}, "of_the_methods_but_Hartree–Fock": {"spread_in_%_of_r²SCAN's_distance": 2.4, "against_ZBL": "all stop the atoms closer together"}}, {"energy_eV": 100, "distance_Å": {"r²SCAN": 0.736, "LDA": 0.731, "PBE0": 0.736, "ωB97M-V": 0.737, "Hartree–Fock": 0.742, "MP2": 0.738, "CCSD(T)": 0.738, "ZBL": 0.765, "Kr–C": 0.811, "Molière": 0.88}, "formulas'_errors_in_%_of_r²SCAN's_distance": {"ZBL": 4.0, "Kr–C": 10.2, "Molière": 19.6}, "of_the_methods_but_Hartree–Fock": {"spread_in_%_of_r²SCAN's_distance": 1.0, "against_ZBL": "all stop the atoms closer together"}}, {"energy_eV": 300, "distance_Å": {"r²SCAN": 0.544, "LDA": 0.542, "PBE0": 0.544, "ωB97M-V": 0.545, "Hartree–Fock": 0.547, "MP2": 0.545, "CCSD(T)": 0.545, "ZBL": 0.531, "Kr–C": 0.562, "Molière": 0.592}, "formulas'_errors_in_%_of_r²SCAN's_distance": {"ZBL": -2.3, "Kr–C": 3.3, "Molière": 8.8}, "of_the_methods_but_Hartree–Fock": {"spread_in_%_of_r²SCAN's_distance": 0.6, "against_ZBL": "all stop the atoms farther apart"}}, {"energy_eV": 1000, "distance_Å": {"r²SCAN": 0.3381, "LDA": 0.3373, "PBE0": 0.3381, "ωB97M-V": 0.3383, "Hartree–Fock": 0.3391, "MP2": 0.3383, "CCSD(T)": 0.3384, "ZBL": 0.3331, "Kr–C": 0.3483, "Molière": 0.3491}, "formulas'_errors_in_%_of_r²SCAN's_distance": {"ZBL": -1.5, "Kr–C": 3.0, "Molière": 3.2}, "of_the_methods_but_Hartree–Fock": {"spread_in_%_of_r²SCAN's_distance": 0.3, "against_ZBL": "all stop the atoms farther apart"}}, {"energy_eV": 3000, "distance_Å": {"r²SCAN": 0.2058, "LDA": 0.2055, "PBE0": 0.2058, "ωB97M-V": 0.2059, "Hartree–Fock": 0.2062, "MP2": 0.2059, "CCSD(T)": 0.206, "ZBL": 0.1995, "Kr–C": 0.2052, "Molière": 0.201}, "formulas'_errors_in_%_of_r²SCAN's_distance": {"ZBL": -3.1, "Kr–C": -0.3, "Molière": -2.3}, "of_the_methods_but_Hartree–Fock": {"spread_in_%_of_r²SCAN's_distance": 0.2, "against_ZBL": "all stop the atoms farther apart"}}]}, "momentum_transfer_cross_section": {"about": "The classical scattering integral of 1 − cos θ over the impact area, at that energy in the centre-of-mass frame, by our own quadrature. A calculated curve counts only where it's positive, so the pair's attraction is left out. The nuclear stopping is the energy that the moving atom loses to one at rest, integrated over the impact area, and so is that area times half its loss in a head-on collision. It's for the elements' mean masses, and leaves out electronic stopping.", "values": [{"energy_eV": 100, "area_Å²": {"r²SCAN": 2.01, "LDA": 1.98, "PBE0": 2.01, "ωB97M-V": 2.01, "MP2": 2.02, "CCSD(T)": 2.02, "ZBL": 2.3, "Kr–C": 2.59, "Molière": 3.08}, "formulas'_errors_in_%_of_r²SCAN's_area": {"ZBL": 14.8, "Kr–C": 29.3, "Molière": 53.5}, "nuclear_stopping": {"N on Ca": {"energy_in_the_laboratory_eV": 135, "eV_Å²": {"r²SCAN": 104.0, "ZBL": 119.0}}, "Ca on N": {"energy_in_the_laboratory_eV": 386, "eV_Å²": {"r²SCAN": 297.0, "ZBL": 341.0}}}}, {"energy_eV": 300, "area_Å²": {"r²SCAN": 1.17, "LDA": 1.16, "PBE0": 1.17, "ωB97M-V": 1.17, "MP2": 1.17, "CCSD(T)": 1.18, "ZBL": 1.16, "Kr–C": 1.31, "Molière": 1.5}, "formulas'_errors_in_%_of_r²SCAN's_area": {"ZBL": -0.8, "Kr–C": 11.4, "Molière": 28.1}, "nuclear_stopping": {"N on Ca": {"energy_in_the_laboratory_eV": 405, "eV_Å²": {"r²SCAN": 182.0, "ZBL": 181.0}}, "Ca on N": {"energy_in_the_laboratory_eV": 1158, "eV_Å²": {"r²SCAN": 521.0, "ZBL": 517.0}}}}, {"energy_eV": 1000, "area_Å²": {"r²SCAN": 0.511, "LDA": 0.508, "PBE0": 0.511, "ωB97M-V": 0.512, "MP2": 0.512, "CCSD(T)": 0.512, "ZBL": 0.488, "Kr–C": 0.54, "Molière": 0.569}, "formulas'_errors_in_%_of_r²SCAN's_area": {"ZBL": -4.6, "Kr–C": 5.7, "Molière": 11.3}, "nuclear_stopping": {"N on Ca": {"energy_in_the_laboratory_eV": 1349, "eV_Å²": {"r²SCAN": 265.0, "ZBL": 253.0}}, "Ca on N": {"energy_in_the_laboratory_eV": 3861, "eV_Å²": {"r²SCAN": 758.0, "ZBL": 723.0}}}}, {"energy_eV": 3000, "area_Å²": {"r²SCAN": 0.202, "LDA": 0.201, "PBE0": 0.202, "ωB97M-V": 0.202, "MP2": 0.202, "CCSD(T)": 0.202, "ZBL": 0.192, "Kr–C": 0.207, "Molière": 0.203}, "formulas'_errors_in_%_of_r²SCAN's_area": {"ZBL": -5.0, "Kr–C": 2.4, "Molière": 0.8}, "nuclear_stopping": {"N on Ca": {"energy_in_the_laboratory_eV": 4048, "eV_Å²": {"r²SCAN": 313.0, "ZBL": 298.0}}, "Ca on N": {"energy_in_the_laboratory_eV": 11584, "eV_Å²": {"r²SCAN": 897.0, "ZBL": 852.0}}}}]}, "electronic_states": {"about": "In r²SCAN. The screening is the energy as a share of the bare nuclei's repulsion. The spin is the excess of electrons with one spin over those with the other, or 2S. Where S² is well over S(S + 1), the determinant mixes several spin states, and its spin needn't be the true ground state's. Other methods' spins are given where their lowest configuration's differs. A dipole is positive if the second atom's end is. The next configuration's energy is over the lowest's, and is given only where one that was run lies within 1 eV. It has to differ in its numbers of σ, π, δ or φ electrons, or of doubly filled orbitals.", "values": [{"distance_Å": 0.1, "screening": 0.513, "electrons": "13 σ, 12 π, 2 δ", "spin": 3, "S²": 3.75, "highest_filled_level_eV": -3.06, "dipole_D": 2.45, "starts_tried": 22}, {"distance_Å": 0.125, "screening": 0.45, "electrons": "13 σ, 12 π, 2 δ", "spin": 3, "S²": 3.75, "highest_filled_level_eV": -2.33, "dipole_D": 2.07, "starts_tried": 20}, {"distance_Å": 0.15, "screening": 0.399, "electrons": "13 σ, 12 π, 2 δ", "spin": 3, "S²": 3.75, "highest_filled_level_eV": -2.02, "dipole_D": 1.74, "spin_in_other_methods": {"ωB97M-V": 1, "Hartree–Fock": 1, "CCSD(T)": 1}, "next_configuration_eV": 0.44, "starts_tried": 14}, {"distance_Å": 0.2, "screening": 0.315, "electrons": "13 σ, 12 π, 2 δ", "spin": 3, "S²": 3.75, "highest_filled_level_eV": -2.06, "dipole_D": 1.29, "spin_in_other_methods": {"PBE0": 1, "ωB97M-V": 1, "Hartree–Fock": 1, "MP2": 1, "CCSD(T)": 1}, "next_configuration_eV": 0.11, "starts_tried": 12}, {"distance_Å": 0.25, "screening": 0.248, "electrons": "13 σ, 12 π, 2 δ", "spin": 3, "S²": 3.75, "highest_filled_level_eV": -2.27, "dipole_D": 0.98, "spin_in_other_methods": {"ωB97M-V": 1, "Hartree–Fock": 1, "MP2": 1, "CCSD(T)": 1}, "next_configuration_eV": 0.14, "starts_tried": 14}, {"distance_Å": 0.3, "screening": 0.197, "electrons": "14 σ, 12 π, 1 δ", "spin": 1, "S²": 0.75, "highest_filled_level_eV": -4.22, "dipole_D": 3.01, "next_configuration_eV": 0.11, "starts_tried": 12}, {"distance_Å": 0.35, "screening": 0.16, "electrons": "14 σ, 12 π, 1 δ", "spin": 1, "S²": 0.75, "highest_filled_level_eV": -4.19, "dipole_D": 2.0, "next_configuration_eV": 0.9, "starts_tried": 16}, {"distance_Å": 0.4, "screening": 0.132, "electrons": "14 σ, 12 π, 1 δ", "spin": 1, "S²": 0.75, "highest_filled_level_eV": -3.27, "dipole_D": 0.75, "starts_tried": 13}, {"distance_Å": 0.45, "screening": 0.112, "electrons": "14 σ, 12 π, 1 δ", "spin": 1, "S²": 0.75, "highest_filled_level_eV": -1.78, "dipole_D": -0.53, "starts_tried": 8}, {"distance_Å": 0.5, "screening": 0.0949, "electrons": "14 σ, 12 π, 1 δ", "spin": 1, "S²": 0.75, "highest_filled_level_eV": -0.71, "dipole_D": -1.31, "next_configuration_eV": 0.31, "starts_tried": 8}, {"distance_Å": 0.6, "screening": 0.0654, "electrons": "15 σ, 12 π", "spin": 1, "S²": 0.75, "highest_filled_level_eV": -2.46, "dipole_D": -1.41, "next_configuration_eV": 0.7, "starts_tried": 8}, {"distance_Å": 0.7, "screening": 0.0427, "electrons": "15 σ, 12 π", "spin": 1, "S²": 0.75, "highest_filled_level_eV": -2.4, "dipole_D": -1.86, "next_configuration_eV": 0.78, "starts_tried": 8}, {"distance_Å": 0.8, "screening": 0.0273, "electrons": "15 σ, 12 π", "spin": 1, "S²": 0.75, "highest_filled_level_eV": -2.32, "dipole_D": -0.44, "starts_tried": 8}, {"distance_Å": 0.9, "screening": 0.0174, "electrons": "15 σ, 12 π", "spin": 1, "S²": 0.75, "highest_filled_level_eV": -2.1, "dipole_D": 1.6, "starts_tried": 8}, {"distance_Å": 1.0, "screening": 0.0111, "electrons": "15 σ, 12 π", "spin": 1, "S²": 0.75, "highest_filled_level_eV": -1.85, "dipole_D": 1.3, "starts_tried": 8}, {"distance_Å": 1.1, "screening": 0.00699, "electrons": "15 σ, 12 π", "spin": 1, "S²": 0.75, "highest_filled_level_eV": -2.36, "dipole_D": 2.25, "starts_tried": 6}, {"distance_Å": 1.2, "screening": 0.00434, "electrons": "15 σ, 12 π", "spin": 1, "S²": 0.75, "highest_filled_level_eV": -2.77, "dipole_D": 3.18, "starts_tried": 6}, {"distance_Å": 1.3, "screening": 0.00249, "electrons": "15 σ, 12 π", "spin": 1, "S²": 0.75, "highest_filled_level_eV": -3.13, "dipole_D": 4.09, "starts_tried": 6}, {"distance_Å": 1.4, "screening": 0.00109, "electrons": "15 σ, 12 π", "spin": 1, "S²": 0.75, "highest_filled_level_eV": -3.49, "dipole_D": 5.08, "starts_tried": 8}, {"distance_Å": 1.5, "screening": 6.03e-06, "electrons": "15 σ, 12 π", "spin": 1, "S²": 0.76, "highest_filled_level_eV": -3.84, "dipole_D": 6.11, "starts_tried": 8}, {"distance_Å": 1.6, "screening": -0.000802, "electrons": "15 σ, 12 π", "spin": 1, "S²": 0.76, "highest_filled_level_eV": -3.71, "dipole_D": 7.11, "starts_tried": 11}, {"distance_Å": 1.8, "screening": -0.00161, "electrons": "15 σ, 12 π", "spin": 1, "S²": 0.76, "highest_filled_level_eV": -3.06, "dipole_D": 8.86, "next_configuration_eV": 0.35, "starts_tried": 17}]}, "convergence_with_the_basis": [{"distance_Å": 0.2, "r²SCAN_eV": {"double_zeta": 3185.8, "triple_zeta": 3174.4, "quadruple_zeta": 3173.4}, "triple_over_quadruple_in_%": 0.0}, {"distance_Å": 0.5, "r²SCAN_eV": {"double_zeta": 390.2, "triple_zeta": 382.4, "quadruple_zeta": 382.1}, "triple_over_quadruple_in_%": 0.1}, {"distance_Å": 1.0, "r²SCAN_eV": {"double_zeta": 23.53, "triple_zeta": 22.29, "quadruple_zeta": 22.18}, "triple_over_quadruple_in_%": 0.5}, {"distance_Å": 1.3, "r²SCAN_eV": {"double_zeta": 4.325, "triple_zeta": 3.864, "quadruple_zeta": 3.817}, "triple_over_quadruple_in_%": 1.2}], "against_VASP": {"about": "How close VASP's PAW files can come. These are other runs than those above: r²SCAN without spin and with Fermi smearing of 0.3 eV, for the pair and its atoms, so that both codes treat spin and occupations alike. The values are free energies. VASP had its PBE-made files, a cubic box of 11 Å and the stated cutoff. Its error is against PySCF with all electrons, and includes those of its frozen cores, its overlapping spheres, its cutoff and its box, and that of PySCF's basis. The box's reached 3.5% in tests with Cs, at 3 eV. VASP's error is given as a percentage only where the all-electron repulsion is over 3 eV. A null is a run that didn't converge or finish, as VASP's may not where its spheres overlap far.", "values": [{"distance_Å": 0.6, "all_electrons_eV": 216.3, "VASP_eV": {"N and Ca_pv at 400 eV": 219.9, "N and Ca_sv at 400 eV": 214.5, "N_h_GW and Ca_sv_GW at 900 eV": 244.6}, "error_in_%": {"N and Ca_pv at 400 eV": 1.7, "N and Ca_sv at 400 eV": -0.9, "N_h_GW and Ca_sv_GW at 900 eV": 13.1}}, {"distance_Å": 0.7, "all_electrons_eV": 119.7, "VASP_eV": {"N and Ca_pv at 400 eV": 138.3, "N and Ca_sv at 400 eV": 123.8, "N_h_GW and Ca_sv_GW at 900 eV": 138.6}, "error_in_%": {"N and Ca_pv at 400 eV": 15.5, "N and Ca_sv at 400 eV": 3.5, "N_h_GW and Ca_sv_GW at 900 eV": 15.8}}, {"distance_Å": 0.8, "all_electrons_eV": 65.73, "VASP_eV": {"N and Ca_pv at 400 eV": 87.31, "N and Ca_sv at 400 eV": 76.26, "N_h_GW and Ca_sv_GW at 900 eV": 75.27}, "error_in_%": {"N and Ca_pv at 400 eV": 32.8, "N and Ca_sv at 400 eV": 16.0, "N_h_GW and Ca_sv_GW at 900 eV": 14.5}}, {"distance_Å": 0.9, "all_electrons_eV": 35.89, "VASP_eV": {"N and Ca_pv at 400 eV": 54.1, "N and Ca_sv at 400 eV": 47.06, "N_h_GW and Ca_sv_GW at 900 eV": 39.8}, "error_in_%": {"N and Ca_pv at 400 eV": 50.7, "N and Ca_sv at 400 eV": 31.1, "N_h_GW and Ca_sv_GW at 900 eV": 10.9}}, {"distance_Å": 1.0, "all_electrons_eV": 19.29, "VASP_eV": {"N and Ca_pv at 400 eV": 32.6, "N and Ca_sv at 400 eV": 27.5, "N_h_GW and Ca_sv_GW at 900 eV": 20.79}, "error_in_%": {"N and Ca_pv at 400 eV": 69.0, "N and Ca_sv at 400 eV": 42.6, "N_h_GW and Ca_sv_GW at 900 eV": 7.8}}, {"distance_Å": 1.1, "all_electrons_eV": 9.893, "VASP_eV": {"N and Ca_pv at 400 eV": 18.87, "N and Ca_sv at 400 eV": 14.95, "N_h_GW and Ca_sv_GW at 900 eV": 10.52}, "error_in_%": {"N and Ca_pv at 400 eV": 90.7, "N and Ca_sv at 400 eV": 51.1, "N_h_GW and Ca_sv_GW at 900 eV": 6.4}}, {"distance_Å": 1.2, "all_electrons_eV": 4.394, "VASP_eV": {"N and Ca_pv at 400 eV": 10.05, "N and Ca_sv at 400 eV": 7.206, "N_h_GW and Ca_sv_GW at 900 eV": 4.663}, "error_in_%": {"N and Ca_pv at 400 eV": 128.7, "N and Ca_sv at 400 eV": 64.0, "N_h_GW and Ca_sv_GW at 900 eV": 6.1}}, {"distance_Å": 1.3, "all_electrons_eV": 0.984, "VASP_eV": {"N and Ca_pv at 400 eV": 4.275, "N and Ca_sv at 400 eV": 2.424, "N_h_GW and Ca_sv_GW at 900 eV": 1.086}}, {"distance_Å": 1.4, "all_electrons_eV": -1.255, "VASP_eV": {"N and Ca_pv at 400 eV": 0.533, "N and Ca_sv at 400 eV": -0.552, "N_h_GW and Ca_sv_GW at 900 eV": -1.226}}, {"distance_Å": 1.5, "all_electrons_eV": -2.751, "VASP_eV": {"N and Ca_pv at 400 eV": -1.781, "N and Ca_sv at 400 eV": -2.38, "N_h_GW and Ca_sv_GW at 900 eV": -2.749}}, {"distance_Å": 1.6, "all_electrons_eV": -3.723, "VASP_eV": {"N and Ca_pv at 400 eV": -3.149, "N and Ca_sv at 400 eV": -3.487, "N_h_GW and Ca_sv_GW at 900 eV": -3.726}}, {"distance_Å": 1.8, "all_electrons_eV": -4.653, "VASP_eV": {"N and Ca_pv at 400 eV": -4.362, "N and Ca_sv at 400 eV": -4.525, "N_h_GW and Ca_sv_GW at 900 eV": -4.652}}]}, "notes_on_the_results": {"doubts": ["At 0.9 Å a coupled-cluster amplitude is over 0.25, so one determinant describes the pair poorly, and MP2 and CCSD(T) are less sure there.", "At 0.5 Å the outermost electron's level is bound by under 1 eV, if at all, so the basis may hold it too tightly."]}, "run_times": ["a free atom's levels in PySCF, in r²SCAN and then Hartree–Fock, to choose its frozen core, 2 runs (1 atoms): 2 to 3 s each on 16 vCPUs (AMD EPYC).", "all-electron runs of a free atom in PySCF: a search of its configurations in r²SCAN, and then LDA, PBE0, ωB97M-V, Hartree–Fock, MP2 and CCSD(T), 2 runs (1 atoms): 9 to 37 s each on 16 vCPUs (AMD EPYC).", "all-electron runs of the pair at each distance in PySCF: a search of its configurations in r²SCAN, and then LDA, PBE0, ωB97M-V, Hartree–Fock, MP2 and CCSD(T) (2 atoms): 1,355 s on 16 vCPUs (AMD EPYC).", "a search of the pair's configurations, in all-electron Hartree–Fock in PySCF (2 atoms): 82 s on 16 vCPUs (AMD EPYC).", "all-electron r²SCAN single points without spin in PySCF, of the pair and its atoms (2 atoms): 29 s on 16 vCPUs (AMD EPYC)."]}